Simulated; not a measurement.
{"formula": "SrNiRuO6", "space_group": "C2", "property": "relaxed structure and formation energy", "method": {"name": "r²SCAN+U (U = 2.4 eV on Ni)", "program": "dft", "known_error": "On oxides and halides with a U in our tests, it missed measured formation enthalpies by 0.03 eV per atom and volumes by 1% on average. Its competing phases and elements may have used any of our builds. Put on one zero, their energies agreed within 0.13 meV per atom in nine of ten, but about one magnetic run in fifty ended in another state."}, "notes": ["The hull is built from a list of measured and predicted phases of these elements, in the same method. Most of those were relaxed by a learned potential and then loosely by DFT, which in a few left the potential's cell as it was.", "The energies of the metals with a U, and of O₂, F₂ and Cl₂, each have a shift that is fitted to measured formation enthalpies.", "A label such as O1 counts that element's sites, in the structure's order.", "The formation energy is relative to fcc Sr (ferromagnetic in r²SCAN, unlike the real metal; the moments lower that metal by about 8 meV per Sr atom), Ni's fitted energy, hcp Ru and O₂'s fitted energy.", "Our list of phases has no other structure of this formula, so none was compared.", "The calculation leaves out spin–orbit coupling, which is strong on Ru, and can change or remove the moments, and with them the order and any gap.", "r²SCAN+U can choose the wrong magnetic order, or give one to a crystal that really has none."], "caution": "Some of these results are doubtful; see the notes after them.", "values": {"formation_energy_eV_per_atom": -1.477, "energy_above_hull_meV_per_atom": 74, "band_gap_eV": 0.2, "gap_is_direct": false, "least_direct_gap_eV": 0.23, "density_g_per_cm3": 4.9, "volume_Å3_per_atom": 12.92, "magnetic_order": "ferromagnetic", "kind_of_order_is_decided_in_this_method": false, "net_moment_μB_per_formula_unit": 2.0, "dimensions_of_bonding": 3, "is_polar": true, "nearest_neighbours_Å": {"Ni–O": 1.85, "Ru–O": 1.87, "Sr–O": 2.48}, "neighbours": {"Sr": "6 O (2 at 2.48, 2 at 2.53 and 2 at 2.55 Å) [SrO₆ octahedron, angles 81 to 99°]", "Ni": "6 O (4 at 1.85 and 2 at 1.86 Å) [NiO₆ octahedron, angles 81 to 100°]", "Ru": "6 O (2 at 1.87, 2 at 1.89 and 2 at 1.95 Å) [RuO₆ octahedron, angles 78 to 100°]", "O1": "1 Ni at 1.86 Å, 1 Ru at 1.89 Å (Ni–O–Ru 100°) and 1 Sr at 2.53 Å", "O2": "1 Ni at 1.85 Å, 1 Ru at 1.95 Å (Ni–O–Ru 99°) and 1 Sr at 2.48 Å", "O3": "1 Ni at 1.85 Å, 1 Ru at 1.87 Å (Ni–O–Ru 102°) and 1 Sr at 2.55 Å"}, "shortest_distances_of_other_pairs_Å": {"Ni–Ru": 2.87, "Sr–Ru": 3.88, "Sr–Ni": 3.89}, "lowest_mixture_of_other_formulas": [{"formula": "Sr3NiRu2O9", "space_group": "P-3m1", "share_of_atoms": 0.417, "formation_energy_eV_per_atom": -2.165, "structure_is_from": "Alexandria"}, {"formula": "SrRu2O6", "space_group": "P-31m", "share_of_atoms": 0.25, "formation_energy_eV_per_atom": -1.764, "structure_is_from": "the Materials Project"}, {"formula": "Ni7O8", "space_group": "Fm-3m", "share_of_atoms": 0.179, "formation_energy_eV_per_atom": -1.166, "structure_is_from": "our own calculations"}, {"formula": "O2", "share_of_atoms": 0.155}], "energy_above_that_mixture_meV_per_atom": 74}, "structure": {"cell": {"a": 4.941, "b": 8.76, "c": 5.373, "beta": 91.28}, "sites": [["Sr", "2a", 0, 0, 0], ["Ni", "2b", 0, 0.3349, 0.5], ["Ru", "2b", 0, 0.6626, 0.5], ["O", "4c", 0.1197, 0.4965, 0.3062], ["O", "4c", 0.1898, 0.8134, 0.3028], ["O", "4c", 0.1877, 0.1983, 0.3045]], "relaxed_in": "r²SCAN+U (U = 2.4 eV on Ni)", "before_relaxation": {"source": "a calculated one from the Alexandria database", "space_group": "C2", "cell": {"a": 5.061, "b": 9.128, "c": 5.336, "beta": 92.09}, "sites": [["Sr", "2a", 0, 0, 0], ["Ni", "2b", 0, 0.3391, 0.5], ["Ru", "2b", 0, 0.6663, 0.5], ["O", "4c", 0.1201, 0.5148, 0.2989], ["O", "4c", 0.1883, 0.818, 0.3051], ["O", "4c", 0.2026, 0.2003, 0.2929]]}}, "notes_on_the_results": {"notes": ["A learned potential took the relaxation's first steps, and DFT finished it. Its relaxation looked for no distortion of lower symmetry, except any that an order of spins or orbitals brings. A separate calculation of its harmonic phonons, in the same method, gave an imaginary mode. That may mean that the crystal would distort at 0 K, but in a metal or a magnet it can also be only an error of that calculation. These values are for the structure as given.", "Through its 6 O, Sr shares corners with 6 Ni and 6 Ru. Through its 6 O, Ni shares edges with 3 Ru, and corners with 6 Sr. Through its 6 O, Ru shares edges with 3 Ni, and corners with 6 Sr.", "The magnetic order is undecided, since the lowest states are too close to rank with confidence.", "Occupations of the d shells' natural orbitals, out of 1 for each spin, with U = 2.4 eV on Ni: Ni, majority 1.00, 0.99 × 2, 0.54 × 2 and minority 0.99 × 3, 0.54, 0.51.", "The band gap is indirect, from a point near k = (0.36, 0, −0.17) to Γ. Both edges of the gap belong to the majority spin. The least direct gap within one spin lies at a point near k = (0.33, 0, −0.18). Here k is in the reciprocal axes of the conventional cell.", "The crystal has moments on Ru, which has no U, and in our tests on such compounds so narrow a gap in r²SCAN+U was typically a seventh of HSE06's."]}, "run_times": {"relaxation_and_ground_state": ["The learned potential PET-OMat, first guess at the structure, which DFT may not use (9 atoms): 11 s on 4 vCPUs (Intel Xeon).", "r²SCAN+U single point, 9 runs (9 atoms): from 13 s (180 k-points, light settings) to 23 s (192 k-points, spin-polarised, light settings) on 4 vCPUs (AMD EPYC), summing to 2.8 min.", "r²SCAN+U single point, 9 runs (spin-polarised): from 16 s (9 atoms, 360 k-points) to 87 s (36 atoms, 96 k-points) on 16 vCPUs (AMD EPYC), summing to 4.8 min.", "r²SCAN+U search for the lowest filling of the orbitals (9 atoms, 3×3×3 k-mesh, spin-polarised, light settings): 24 s on 4 vCPUs (AMD EPYC).", "r²SCAN+U relaxation, 6 runs (spin-polarised): from 23 s (9 atoms, 384 k-points, 2 steps) to 75 s (36 atoms, 54 k-points, 6 steps) on 16 vCPUs (AMD EPYC), summing to 4.5 min.", "r²SCAN+U single point with band energies, 2 runs (9 atoms, 384 k-points, spin-polarised): 21 s (bands at 51 k-points) and 37 s (bands at 297 k-points) on 16 vCPUs (AMD EPYC).", "Together these used 3.0 vCPU-hours."]}}